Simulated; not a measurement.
{"material": "amorphous Si₈₆Sr₈Al₆ oxide", "nominal_atomic_percent": {"Al": 2.08, "O": 65.4, "Si": 29.76, "Sr": 2.77}, "how_its_cells_were_made": "The learned potential PET-MAD-S 1.6 cooled 6 melts of about 101 atoms (starting temperature 4200 to 4500 K) at 93 to 99 K/ps, with its pressure corrected to DFT's, to 45% of their starting temperature, and then to 300 K in a few ps. VASP, in r²SCAN+rVV10 without spin, then relaxed each glass's atoms and volume at 0 K. Springs kept the hot anions from pairing. So fast a quench leaves more disorder than a real glass has, and the composition may really crystallise or unmix.", "cell": "Number 5 of 6. One cell's values scatter about the glass's.", "atoms_in_the_cell": {"Al": 2, "O": 66, "Si": 30, "Sr": 3}, "structure": {"method": "A learned potential's quench, last relaxed in r²SCAN+rVV10 by our DFT code.", "cubic_cell_side_angstrom": 11.514, "positions_angstrom": {"Al": [[9.87, 4.47, 0.41], [4.52, 8.69, 11.09]], "O": [[9.88, 4.1, 10.23], [3.2, 0.33, 6.02], [3.3, 6.25, 2.87], [2.06, 3.51, 10.48], [6.07, 9.65, 9.2], [3.89, 10.32, 10.79], [11.1, 3.59, 1.26], [3.36, 1.91, 8.61], [6.61, 10.42, 2.49], [2.28, 8.62, 3.07], [4.57, 6.25, 7.66], [0.42, 7.62, 10.32], [6.84, 7.6, 6.83], [5.25, 2.86, 7.1], [11.35, 8.15, 7.87], [1.01, 1.26, 9.67], [7.84, 2.53, 7.02], [3.4, 1.36, 11.05], [10.12, 1.67, 8.31], [7.92, 11.02, 9.52], [10.52, 9.9, 6.08], [5.07, 1.62, 4.47], [3.65, 4.48, 0.93], [0.03, 5.57, 8.73], [7.86, 6.11, 11.41], [11.46, 2.29, 3.55], [3.59, 7.89, 0.82], [2.67, 0.98, 3.63], [6.22, 8.78, 11.49], [5.61, 0.54, 8.29], [5.64, 2.85, 9.74], [7.98, 1.07, 1.57], [6.87, 5.0, 7.17], [3.61, 5.51, 10.05], [0.4, 8.17, 1.32], [0.86, 1.06, 7.1], [4.26, 3.93, 3.46], [4.95, 8.34, 2.98], [10.42, 6.2, 0.62], [7.21, 10.33, 6.94], [6.52, 6.54, 9.26], [3.55, 11.42, 1.6], [2.11, 6.93, 8.29], [9.07, 6.24, 8.94], [0.86, 11.21, 4.82], [11.15, 9.28, 3.55], [8.39, 3.71, 1.11], [4.54, 10.64, 4.11], [3.99, 8.03, 9.57], [11.11, 10.77, 8.58], [5.79, 0.33, 0.35], [4.79, 9.24, 6.55], [1.51, 5.8, 0.26], [9.94, 0.14, 4.09], [9.81, 4.13, 7.53], [6.49, 3.72, 4.98], [1.74, 4.07, 2.74], [6.4, 2.92, 2.49], [10.11, 2.18, 5.76], [1.46, 1.73, 1.5], [8.36, 8.39, 10.17], [1.1, 10.73, 2.04], [8.84, 2.52, 3.51], [8.03, 10.31, 0.34], [6.73, 9.14, 4.7], [1.49, 10.06, 7.02]], "Si": [[0.59, 7.07, 8.81], [10.93, 10.49, 4.62], [6.33, 9.07, 6.3], [5.02, 2.09, 8.52], [7.29, 9.65, 10.44], [3.2, 4.68, 2.52], [5.54, 3.05, 3.87], [9.46, 2.61, 7.16], [3.53, 7.79, 2.41], [0.64, 2.96, 2.23], [11.43, 9.67, 7.42], [10.09, 1.78, 4.21], [11.5, 0.84, 8.47], [10.05, 4.95, 8.9], [0.89, 9.18, 2.48], [6.2, 6.38, 7.67], [4.19, 0.1, 0.14], [2.65, 4.84, 11.16], [3.91, 0.52, 4.55], [0.31, 6.91, 0.27], [6.62, 3.53, 6.59], [2.43, 2.03, 9.94], [2.15, 0.45, 2.19], [7.97, 6.81, 9.96], [3.59, 6.67, 8.88], [1.63, 11.49, 6.19], [5.68, 9.65, 3.58], [6.78, 10.91, 8.39], [7.98, 2.57, 2.15], [7.08, 11.3, 1.2]], "Sr": [[3.7, 10.16, 8.3], [8.45, 8.0, 1.25], [6.16, 4.33, 11.39]]}}, "density": {"method": "The volume that VASP's r²SCAN+rVV10 gave after the learned potential's quench.", "known_error": "It was 4% from the measured density (root mean square) in 45 oxide glasses and dense films.", "caution": "Some of these results are doubtful; see the notes after them.", "g_per_cm3": 2.41, "notes_on_the_results": {"caution": ["In this cell, 8.2% of the volume lies over 2.2 Å from any atom, where another cell of this glass has 1%. Such holes can put the density, the conductivity and the dielectric constants far under a dense film's."]}}, "thermal_conductivity": {"method": "Calculated by the harmonic theory of Allen and Feldman, in r²SCAN+rVV10 without spin, by our plane-wave PAW DFT code. That relaxed the cell's atoms again at its volume, to 0.003 eV/Å, and found its force constants by perturbation theory, at 500 eV and Γ. They were interpolated to 4×4×4 wavevectors, with the long-ranged forces of the Born charges. A mode's diffusivity sums its couplings to the others by the heat flux, and we gave that sum's delta function a Gaussian's standard deviation of 1.5 meV, which is four spacings of the lower half of the modes. The modes have Bose–Einstein statistics, and the structure is frozen at every temperature. Anharmonicity, the long free paths of sound waves, any electrons' heat and a film's interfaces are left out.", "known_error": "It usually reads low, and it failed its check on films. For about 55 bulk oxide glasses at room temperature, it gave a median 0.8 of the measured value, and 0.65 to 1.1 for eight in ten. About a quarter of those were measured as diffusivities, which we multiplied by our own heat capacities. For 19 oxide and nitride films the median was 0.8 too, but that range was 0.5 to 1.6, and it predicted the changes between one laboratory's films no better than assuming none. In–Zn and In–Ga–Zn oxides read 0.45 to 0.75, and no oxide of Hf or Zr could be checked. Other temperatures are nearly unchecked, and the cold values can be much lower still, as Si₃N₄'s was at 100 K.", "at_300_k_w_per_m_k": 0.856, "along_x_y_and_z_at_300_k_w_per_m_k": [0.704, 1.03, 0.833], "by_temperature_w_per_m_k": {"100 K": 0.415, "150 K": 0.586, "200 K": 0.705, "250 K": 0.791, "300 K": 0.856, "400 K": 0.945, "500 K": 1.0, "600 K": 1.04}}, "dielectric_response": {"method": "Perturbation theory in r²SCAN+rVV10 by our DFT code, on a shifted 2×2×2 mesh, with the ions' part from the harmonic modes at Γ. One soft mode can dominate that part in a cell.", "known_error": "These weren't themselves checked against measurements. In 356 oxide cells both constants were a median 2% above those of a method in VASP, whose static constant erred by about 25% against measured oxides. That one was 1.6 to 1.8 times too high for five of nine films with much La or Zr, and only 0.4 to 0.6 of the four highest measured constants, those of Nb₂O₅, SrTa₂O₆, LaLuO₃ and a bismuth borate.", "electronic_dielectric_constant": 2.2, "static_dielectric_constant": 5.06, "mean_born_charges_e": {"Al": 2.67, "O": -1.63, "Si": 3.17, "Sr": 2.35}}, "run_times": ["r²SCAN+rVV10 relaxation, perturbation theory with a field and Allen–Feldman sums in our DFT code (101 atoms): 473 s on 16 vCPUs (AMD EPYC)."]}